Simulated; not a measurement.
{"formula": "Sn4TeS3", "space_group": "Pm", "property": "electric field gradients and quadrupole couplings", "method": {"name": "r²SCAN+rVV10", "program": "dft", "known_error": "In our tests on 74 crystals, 83 quadrupole couplings of various elements lay typically 10% from the measured ones, and within 25% four times in five, though small ones can be far off."}, "notes": ["The gradients are for atoms at rest. Vzz is the tensor's principal value of largest size. A coupling is the size of eQVzz/h, for the isotope's tabulated quadrupole moment Q (Stone, IAEA, INDC(NDS)-0833, 2021). A site's number counts its element's sites in the structure's order.", "Spin–orbit coupling is left out, which can move the gradients at and beside Sn and Te. In our tests it moved some heavy elements' by next to nothing, and Bi's in Bi₂Se₃ by over half.", "The remaining notes are on the crystal's structure and ground state.", "Without spin–orbit coupling, a narrow gap in r²SCAN+rVV10 of a compound of Sb, Te, Hg or Tl can be too wide as well as too narrow."], "caution": "Some of these results are doubtful; see the notes after them.", "values": {"sites": {"Sn1": {"Vzz_1e21_V_per_m2": -11.2, "asymmetry": 0.43}, "Sn2": {"Vzz_1e21_V_per_m2": -11.2, "asymmetry": 0.24}, "Sn3": {"Vzz_1e21_V_per_m2": -7.88, "asymmetry": 0.86}, "Sn4": {"Vzz_1e21_V_per_m2": -14.1, "asymmetry": 0.19}, "Te": {"Vzz_1e21_V_per_m2": 12.7, "asymmetry": 0.7}, "S1": {"Vzz_1e21_V_per_m2": -4.23, "asymmetry": 0.27, "Vzz_axis": "at 58° to its shortest bond (to Sn)", "isotope": "33S", "quadrupole_coupling_size_MHz": 7.1, "highest_NQR_line_MHz": 3.59}, "S2": {"Vzz_1e21_V_per_m2": -4.77, "asymmetry": 0.19, "Vzz_axis": "at 68° to its shortest bond (to Sn)", "isotope": "33S", "quadrupole_coupling_size_MHz": 8.01, "highest_NQR_line_MHz": 4.03}, "S3": {"Vzz_1e21_V_per_m2": -5.79, "asymmetry": 0.12, "Vzz_axis": "at 58° to its shortest bond (to Sn)", "isotope": "33S", "quadrupole_coupling_size_MHz": 9.72, "highest_NQR_line_MHz": 4.87}}}, "structure": {"cell": {"a": 4.664, "b": 4.065, "c": 11.295, "beta": 90.16}, "sites": [["Sn", "1a", 0, 0, 0], ["Sn", "1a", 0.1955, 0, 0.4691], ["Sn", "1b", 0.4037, 0.5, 0.7254], ["Sn", "1b", 0.702, 0.5, 0.2116], ["Te", "1a", 0.8493, 0, 0.7415], ["S", "1a", 0.3414, 0, 0.2413], ["S", "1b", 0.351, 0.5, 0.9572], ["S", "1b", 0.8361, 0.5, 0.4359]], "relaxed_in": "r²SCAN+rVV10", "starting_structure": "a calculated one, made by putting other elements into a structure from the Materials Project or the Crystallography Open Database and relaxing it with the learned potential PET-OMat"}, "ground_state": {"method": "r²SCAN+rVV10", "program": "dft", "energy_above_hull_meV_per_atom": 32, "magnetic_order": "none"}, "notes_on_the_results": {"notes": ["By Löwdin's projections, S1's p orbital along the axis of Vzz holds 1.62 electrons, and the two across it 1.49 each on average; S2's p orbital along the axis of Vzz holds 1.64 electrons, and the two across it 1.48 each on average; S3's p orbital along the axis of Vzz holds 1.67 electrons, and the two across it 1.48 each on average. These counts move charge from anions to cations, so they compare only between sites with like neighbours, and to about 0.03 electron. In our tests an imbalance of under 0.2 electron followed the gradient poorly.", "Where the asymmetry is near 1, Vzz's sign and axis say little."]}, "run_times": {"this_property": ["r²SCAN+rVV10 single point with electric field gradients (8 atoms, 192 k-points): 30 s on 4 vCPUs (AMD EPYC).", "r²SCAN+rVV10 single point (8 atoms, 192 k-points): 30 s on 4 vCPUs (AMD EPYC).", "Together these used 4.0 vCPU-minutes."]}}